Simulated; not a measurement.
{"formula": "CuScSnS3", "space_group": "Pnma", "property": "electric field gradients and quadrupole couplings", "method": {"name": "r²SCAN", "program": "dft", "known_error": "In our tests on 74 crystals, 83 quadrupole couplings of various elements lay typically 10% from the measured ones, and within 25% four times in five, though small ones can be far off."}, "notes": ["The gradients are for atoms at rest. Vzz is the tensor's principal value of largest size. A coupling is the size of eQVzz/h, for the isotope's tabulated quadrupole moment Q (Stone, IAEA, INDC(NDS)-0833, 2021). A site's number counts its element's sites in the structure's order.", "Spin–orbit coupling is left out, which can move the gradients at and beside Sn. In our tests it moved some heavy elements' by next to nothing, and Bi's in Bi₂Se₃ by over half.", "The remaining notes are on the crystal's structure and ground state.", "r²SCAN puts Cu's and Ag's filled d levels too high, so such a compound's gap is typically 0.6 to 1.1 eV too narrow, and can close."], "caution": "Some of these results are doubtful; see the notes after them.", "values": {"sites": {"Cu": {"Vzz_1e21_V_per_m2": -2.0, "asymmetry": 0.12, "Vzz_axis": "towards a neighbouring S", "isotope": "63Cu", "quadrupole_coupling_size_MHz": 10.7, "highest_NQR_line_MHz": 5.34}, "Sc": {"Vzz_1e21_V_per_m2": 1.12, "asymmetry": 0.48, "isotope": "45Sc", "quadrupole_coupling_size_MHz": 5.94, "highest_NQR_line_MHz": 1.24}, "Sn": {"Vzz_1e21_V_per_m2": 0.9, "asymmetry": 0.82}, "S1": {"Vzz_1e21_V_per_m2": 3.55, "asymmetry": 0.27, "isotope": "33S", "quadrupole_coupling_size_MHz": 5.95, "highest_NQR_line_MHz": 3.01}, "S2": {"Vzz_1e21_V_per_m2": -5.34, "asymmetry": 0.08, "isotope": "33S", "quadrupole_coupling_size_MHz": 8.96, "highest_NQR_line_MHz": 4.49}, "S3": {"Vzz_1e21_V_per_m2": 3.15, "asymmetry": 0.34, "isotope": "33S", "quadrupole_coupling_size_MHz": 5.28, "highest_NQR_line_MHz": 2.69}}}, "structure": {"cell": {"a": 9.773, "b": 3.79, "c": 12.742}, "sites": [["Cu", "4c", 0.2384, 0.25, 0.2195], ["Sc", "4c", 0.0194, 0.25, 0.74], ["Sn", "4c", 0.2872, 0.25, 0.4927], ["S", "4c", 0.0432, 0.25, 0.1177], ["S", "4c", 0.2631, 0.25, 0.8264], ["S", "4c", 0.4239, 0.25, 0.1142]], "relaxed_in": "r²SCAN", "starting_structure": "a calculated one from the Open Quantum Materials Database"}, "ground_state": {"method": "r²SCAN", "program": "dft", "energy_above_hull_meV_per_atom": 52, "magnetic_order": "none"}, "notes_on_the_results": {"notes": ["Among the atoms of Cu, Vzz lies along 2 different directions.", "By Löwdin's projections, Cu's d orbitals hold 9.75 electrons, and dxy + dx²−y² − (dxz + dyz)/2 − dz² is +0.02, with z along the axis of Vzz. These counts move charge from anions to cations, so they compare only between sites with like neighbours, and to about 0.03 electron. A positive imbalance makes Vzz more positive, but uneven p orbitals, which aren't counted, often outweigh it.", "Where the asymmetry is near 1, Vzz's sign and axis say little."]}, "run_times": {"this_property": ["r²SCAN single point with electric field gradients (24 atoms, 84 k-points): 15 s on 16 vCPUs (Intel Xeon).", "r²SCAN single point (24 atoms, 84 k-points): 23 s on 16 vCPUs (Intel Xeon).", "Together these used 10 vCPU-minutes."]}}